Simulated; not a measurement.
{"formula": "CsCl5", "space_group": "C2/m", "property": "spin–orbit splittings at the band edges", "method": {"name": "r²SCAN with spin–orbit coupling", "program": "dft", "known_error": "In our tests on 11 semiconductors with no atom heavier than tellurium, r²SCAN's split-off energies were typically 5% under the measured ones (in Carrier and Wei, arXiv:cond-mat/0403409), while its gaps are usually too narrow, and its spin splittings have had only one test against measurement (Sakano et al., arXiv:1205.3005)."}, "notes": ["The bands, and so the gap, were made self-consistent with spin–orbit coupling, with no atom moved.", "The crystal has an inversion, which with time reversal keeps every level twofold, so no band's spins are split.", "Coordinates of k are in the reciprocal axes of the conventional cell.", "The remaining notes are on the crystal's structure and ground state.", "DFT overbinds the Cl₃⁻ ion. In our test of the free ion, Cl⁻ and Cl₂ bind by 1.07 eV in CCSD(T), but by 1.50 in r²SCAN and 1.29 in HSE06. So a crystal that holds it can seem more stable than it is, by about that difference for each ion. In our tests on three salts of Br₃⁻ and I₃⁻, which are measured from the solid halogens, r²SCAN and HSE06 differed by under 0.1 eV, against 0.6 to 0.7 for those of F₃⁻.", "The gap of a halide in r²SCAN+rVV10 is typically 25 to 35% too narrow, by our tests."], "structure": {"cell": {"a": 9.228, "b": 6.572, "c": 7.313, "beta": 125.8}, "sites": [["Cs", "2a", 0, 0, 0], ["Cl", "2c", 0, 0, 0.5], ["Cl", "4i", 0.2833, 0, 0.8272], ["Cl", "4i", 0.4417, 0, 0.5841]], "relaxed_in": "r²SCAN+rVV10", "starting_structure": "a calculated one from the Alexandria database"}, "values": {"r²SCAN_gap_without_the_coupling_eV": 2.51, "r²SCAN_gap_with_the_coupling_eV": 2.51, "valence_top_at": "zone-boundary point k = (0.5, 0.5, −0.5)", "conduction_bottom_at": "zone-boundary point k = (1, 0, −0.5)", "valence_spin_splitting_meV": 0, "valence_spin_splitting_coefficient_α_eV_Å": 0, "conduction_spin_splitting_meV": 0, "conduction_spin_splitting_coefficient_α_eV_Å": 0}, "ground_state": {"method": "r²SCAN+rVV10", "program": "dft", "energy_above_hull_meV_per_atom": 0, "magnetic_order": "none"}, "notes_on_the_results": {"notes": ["Without the coupling, neither edge is a threefold level that lies clear of the other bands, so no split-off energy is given.", "The remaining notes are on the crystal's structure and ground state.", "The crystal's relaxation began in space group Cm with 6 atoms in the primitive cell, and ended within 0.03 Å of the higher symmetry of space group C2/m."]}, "run_times": {"this_property": ["r²SCAN single point, 2 runs (6 atoms): 12 s (48 k-points) and 25 s (245 k-points) on 4 vCPUs (Intel Xeon).", "r²SCAN single point with band energies, 4 runs (6 atoms, 48 k-points): from 13 s (bands at 10 k-points) to 26 s (bands at 114 k-points) on 4 vCPUs (Intel Xeon), summing to 75 s.", "r²SCAN+SOC single point with band energies (6 atoms, 48 k-points, with a search for the band edges over many further k-points): 8 s on 16 vCPUs (AMD EPYC).", "Together these used 9.6 vCPU-minutes."]}}